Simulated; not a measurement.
{"formula": "Cu2WS4", "space_group": "P-42m", "property": "Seebeck coefficient against doping and temperature", "of": {"carriers": "holes"}, "method": {"name": "Boltzmann equation at a constant relaxation time, on r²SCAN's bands with spin–orbit coupling and without rVV10", "program": "The DFT code and BoltzTraP2 26.3.1", "known_error": "In our only tests with gaps over 1 eV in r²SCAN, on three oxides and TiCoSb, whose gaps reach 2.2 eV, it fell short of all 14 measured coefficients, typically by a third."}, "notes": ["BoltzTraP2 interpolated the bands from 127 k-points that symmetry leaves distinct, and misses further points near the edges by about 1 meV.", "Each mass is that of one parabolic band with as many holes and the same conductivity or Seebeck coefficient.", "The values without an axis are for grains of all orientations side by side.", "While one sign of carrier conducts, the coefficient depends on how the relaxation time changes with energy, and not on its length. The second set of values has scattering in proportion to the density of states, which in doped crystals missed measurements by more, nearly always falling short, and sometimes had the wrong sign.", "Doping only moves the Fermi level in the static crystal's bands, which is crude at 10²¹ per cm³. Phonon drag and polarons are left out, and whether the crystal can be so doped or so heated isn't calculated.", "The remaining notes are on the crystal's structure and ground state.", "r²SCAN+rVV10 puts Cu's and Ag's filled d levels too high, so such a compound's gap is typically 0.6 to 1.1 eV too narrow, and can close."], "caution": "Some of these results are doubtful; see the notes after them.", "structure": {"cell": {"a": 5.384, "c": 5.188}, "sites": [["Cu", "2e", 0.5, 0, 0], ["W", "1a", 0, 0, 0], ["S", "4n", 0.2394, 0.2394, 0.2487]], "relaxed_in": "r²SCAN+rVV10", "starting_structure": "a calculated one from the Materials Project"}, "values": {"net_doping_per_cm3": [1e+18, 1e+19, 1e+20, 1e+21], "seebeck_coefficient_microvolt_per_K": {"300 K": [613, 417, 236, 91], "600 K": [724, 526, 331, 150], "900 K": [771, 577, 380, 189]}, "seebeck_coefficient_with_scattering_by_density_of_states_microvolt_per_K": {"300 K": [497, 303, 139, 51], "600 K": [633, 436, 246, 94], "900 K": [694, 503, 308, 130]}, "seebeck_coefficient_by_axis_microvolt_per_K": {"a": {"300 K": [631, 435, 251, 92], "600 K": [732, 534, 338, 152], "900 K": [777, 582, 384, 192]}, "c": {"300 K": [580, 384, 205, 85], "600 K": [703, 505, 312, 143], "900 K": [753, 563, 366, 180]}}, "conductivity_over_relaxation_time_1e18_per_ohm_m_s": {"300 K": [0.022, 0.22, 2.2, 20], "600 K": [0.02, 0.2, 2.0, 18], "900 K": [0.017, 0.17, 1.7, 16]}, "conductivity_over_relaxation_time_by_axis_1e18_per_ohm_m_s": {"a": {"300 K": [0.021, 0.21, 2.2, 23], "600 K": [0.022, 0.22, 2.2, 21], "900 K": [0.019, 0.19, 1.9, 18]}, "c": {"300 K": [0.023, 0.23, 2.1, 15], "600 K": [0.016, 0.16, 1.6, 13], "900 K": [0.013, 0.13, 1.3, 11]}}, "undoped_seebeck_coefficient_microvolt_per_K": {"900 K": 32}, "undoped_seebeck_coefficient_with_scattering_by_density_of_states_microvolt_per_K": {"900 K": -217}, "undoped_seebeck_coefficient_by_axis_microvolt_per_K": {"a": {"900 K": 192}, "c": {"900 K": -261}}, "undoped_conductivity_over_relaxation_time_1e18_per_ohm_m_s": {"900 K": 0.0016}, "undoped_conductivity_over_relaxation_time_by_axis_1e18_per_ohm_m_s": {"a": {"900 K": 0.0016}, "c": {"900 K": 0.0017}}, "undoped_carriers_of_each_sign_per_cm3": {"900 K": 4.7e+16}, "fermi_level_below_the_valence_band_top_eV": {"300 K": [-0.1, -0.04, 0.02, 0.13], "600 K": [-0.29, -0.17, -0.04, 0.11], "900 K": [-0.5, -0.32, -0.14, 0.07]}, "conductivity_mass_in_electron_masses": {"300 K": [1.3, 1.3, 1.3, 1.4], "600 K": [1.4, 1.4, 1.4, 1.5], "900 K": [1.6, 1.6, 1.7, 1.8]}, "seebeck_mass_in_electron_masses": {"300 K": [2.5, 2.6, 2.8, 3.2], "600 K": [3.0, 3.0, 3.0, 3.0], "900 K": [3.0, 3.0, 3.0, 2.9]}, "highest_power_factor_over_relaxation_time_1e10_W_per_m_K2_s": {"300 K": 18, "600 K": 41, "900 K": 56}, "doping_at_that_power_factor_per_cm3": {"300 K": 5e+20, "600 K": 9e+20, "900 K": 1e+21}, "seebeck_coefficient_at_that_power_factor_microvolt_per_K": {"300 K": 127, "600 K": 158, "900 K": 189}, "gap_of_these_bands_eV": 1.44}, "ground_state": {"method": "r²SCAN+rVV10", "program": "dft", "energy_above_hull_meV_per_atom": 46, "magnetic_order": "none"}, "notes_on_the_results": {"notes": ["The bands have a gap of 1.44 eV, against a gap of 1.47 eV without spin–orbit coupling.", "Within 0.3 eV of their top, the valence bands have maxima at A (one valley), at A (one valley, 0.02 eV lower) and at A (one valley, 0.07 eV lower). Valleys with a barrier of under 15 meV between them count as one.", "The undoped values hang on the gap, and the coefficient above all on the assumption that electrons and holes have the same relaxation time. At 900 K the two sets disagree even in its sign, so the bands alone don't settle it. At 900 K they hold only for a perfect crystal, since a real one's defects can outnumber so few carriers. At 300 and 600 K the gap is too wide for the sums to give them.", "The highest power factor is sought among the dopings of 10¹⁷ to 10²¹ per cm³ that give the coefficient the carriers' own sign, and leave the Fermi level within 0.5 eV of the gap. At 900 K it is still rising at one of those limits.", "The remaining notes are on the crystal's structure and ground state.", "Another structure of this formula, a measured one (COD 7117863) in space group I-42m, lies 7 meV per atom below the crystal."]}, "run_times": {"this_property": ["r²SCAN single point, 2 runs (7 atoms): 8 s (54 k-points) and 13 s (250 k-points) on 4 vCPUs (AMD EPYC).", "r²SCAN single point with band energies, 2 runs (7 atoms, 54 k-points): 7 s (bands at 28 k-points) and 11 s (bands at 59 k-points) on 4 vCPUs (AMD EPYC).", "r²SCAN+SOC single point with band energies, 2 runs (7 atoms, 54 k-points): 11 s (bands at 36 k-points) and 22 s (bands at 115 k-points) on 16 vCPUs (AMD EPYC).", "r²SCAN+SOC single point with band energies (7 atoms, 54 k-points, bands at 16 k-points): 13 s on 4 vCPUs (AMD EPYC).", "BoltzTraP2, band interpolation and Boltzmann transport (7 atoms, 14 bands, 127 irreducible k-points): 6 s on 4 vCPUs (Intel Xeon).", "BoltzTraP2, band interpolation and search for valleys (7 atoms, 14 bands, 127 irreducible k-points): 2 s on 4 vCPUs (Intel Xeon).", "Together these used 13 vCPU-minutes."]}}